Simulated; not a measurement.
{"subject": "A step of wet etching: the Ge–Si bond of GeH₂(SiH₃)–SiH₃, attacked in water by HOCl, as an oxidant, with 3 further water molecules", "context": "The cluster is a free molecule that stands for one site of SiGe, with no lattice to hold it. The etchant is met in hypochlorite baths. Clusters and etchants are crossed systematically, so this needn't be a workable etch, and one step's rate isn't a film's etch rate.", "cluster_smiles": "[SiH3][GeH2:1][SiH3:2]", "etchant_smiles": "[OH:3][Cl:4]", "numbered_atoms": "1 is the centre, 2 leaves it, and 3 or an atom like it attacks, and parts from 4. Protons on N, O, S and halogens are free to move, so the names are of the starting forms.", "total_charge": 0, "method": {"search": "A learned potential (OrbMol-v2), with a correction for the solvent that we fitted to DFT, searched at random for the complexes, intermediates and saddles, with protons passing directly or by way of the other molecules. It kept only paths on which the named etchant breaks the named bond, though a water may bind the centre too, and which leave the cluster's other bonds whole. So an attack by another of the molecules, on another bond or on a capping group may be faster. Most of that search ran on a quicker network that we taught to copy the potential, which then refined the lowest. All structures are closed shells, so no path by way of radicals, or of the solid's own electrons and holes, was searched.", "structures_and_vibrations": "B3LYP-D4 in PySCF, in a C-PCM continuum of water with SMD's radii (but at least 2 Å for metals), then converged the lowest candidates, followed each saddle downhill to both its ends by relaxations in short steps, and gave the vibrations, by differences of its forces. Its basis is def2-SVP on H to F, and def2-TZVP on heavier atoms without the main groups' f functions, with diffuse functions on N, chalcogens and halogens. Every structure, vibration and energy here is from DFT or beyond. ", "energies": "Final energies are single points by PySCF, in the def2-TZVPD basis with density fitting, in SMD's continuum of water at 25 °C, with SMD18's radii for Br and I and at least 2 Å for each metal. Elements past Kr have def2's scalar-relativistic core potentials, and there is no other relativity, no spin–orbit coupling and no counterpoise correction. The second continuum is C-PCM, with 1.2 times the van der Waals radii (1.32 Å for H, and at least 2.4 Å for metals) and no surface tensions. The values in a vacuum are on the same structures. There most ions with two or more negative charges don't bind their last electrons, which only the basis holds in. CCSD(T) is a composite estimate of its basis limit in a vacuum, with ωB97M-V's solvation energy added: Hartree–Fock in quadruple zeta, MP2's correlation extrapolated from triple and quadruple zeta (both by PySCF), and Psi4's DLPNO-CCSD(T) less its local MP2 in triple zeta, with its normal cut-offs, but for a tight one on pairs and looser ones on triples. The bases are jun-cc-pV(n+d)Z for H, B to F and Al to Cl, cc-pwCVnZ for the d block, and aug-cc-pwCVnZ less its highest diffuse shell for the heavier p block, with core potentials from Cu on. The d block's outer cores and the heavier p block's d shells are correlated, and other cores are frozen. On 14 small reactions of ours, the local approximation was 0.014 eV (0.6% of their mean size) from canonical CCSD(T) on average, and at most 0.04 eV (3%), and bound every complex a little too weakly.", "charges_and_bond_orders": "Charges, Wiberg's bond orders (both in intrinsic atomic orbitals) and frontier levels are ωB97M-V's in SMD. Atoms are numbered by their lines in that point's own structure, and angles are in degrees.", "free_energies": "A free energy adds to each method's energy the zero-point and thermal terms of a rigid rotor and harmonic oscillator, with Grimme's free-rotor entropy for soft modes, at 1 mol/L. Each state is the lowest arrangement that was found for it, with no symmetry number or entropy of conformers, so values are for one bond. Changes of conformer and of hydrogen bonds, the moves of protons away from an intermediate's centre or within the reactants' and products' complexes, and a metal's uptake of water are all taken to be fast.", "barriers_and_rates": "The barrier is the largest rise in free energy along the path, from the separate reactants, their complex, or any intermediate that is reached before that rise's top. B3LYP-D4, with estimated thermal terms, judges which minima off the path are so reached. But where such a minimum seemed deep enough to raise the barrier, and its way in lay within about 30 kJ/mol of that top, ωB97M-V at 25 °C settles it for all methods. Every method's barrier is along the path that is lowest by ωB97M-V, which needn't be its own lowest. Rates are Eyring's, with no tunnelling or recrossing. The continuum is that of pure water at 25 °C at every temperature, which is a rough stand-in for a hot or concentrated bath, and its own entropy is counted in the energy. Bringing molecules together costs a gas's entropy here, so a barrier from the separate reactants probably grows too fast with temperature, by roughly 15 kJ/mol in 100 K, and these rates give no reliable activation energy."}, "known_errors": "These calculations missed their check against measurements, in every method. On 31 measured rates of molecules in water, ωB97M-V's barriers are 13 kJ/mol (17%) off on average, which is over a hundredfold in rate. It orders 49 of 53 clearly different pairs of molecules' rates rightly, but its differences are about as far off as the measured ones are large. Against 19 etch rates of Si, Ge and their compounds, each taken as one site's barrier, it's 27 kJ/mol (30%) off, and orders only 16 of 21 clear pairs rightly, so it doesn't predict selectivities. Its 22 activation energies are 30 kJ/mol (51%) too low on average. No molecule tested an oxidation, fluoride's attack on Si, or any bond of Si or Ge but Si–O, and nothing tested HfO₂, ZrO₂, a low-k film or any III–V compound but AlN. For bonds of Ge, ωB97M-V rightly makes SiGe slower than Si in TMAH, but with a barrier 40 kJ/mol (46%) too high. That of Ge in H₂O₂ is 57 (83%) too high, which wrongly makes it slower than Si there, though it really etches far faster. The products' complex is the lowest oxidised form that was found, which may lie further steps beyond the last saddle. The search sought only the transfer of the oxidant's O, and not of its Cl, which may be much faster. In our own tests, three new searches in place of the one, with an earlier and less thorough way of following them up, moved 102 barriers by 4 kJ/mol (6%) on average, 13 of them by over 10, and by at most 26. Converging and vibrating the structures again in a triple-zeta basis on every atom moved 21 smaller cases' barriers by 1.2 kJ/mol (1.4%) on average, and by at most 4. The forces leave out the grid's response. Adding it, on a finer grid, moved 34 structures' free energies by 0.3 kJ/mol on average (0.4% of a typical barrier), and by at most 3.", "separate_reactants": {"about": "The zero of every level is the cluster alone at 1 mol/L, and the etchant together with its waters at 1 mol/L, each in the continuum.", "cluster": {"centre": "Ge2", "centre's_charge": 0.05, "centre's_neighbours": [{"atoms": "Ge2–Si3", "group": "SiH₃, which leaves", "length_ang": 2.391, "bond_order": 1.0, "charge": 0.44}, {"atoms": "Ge2–Si1", "group": "SiH₃", "length_ang": 2.391, "bond_order": 1.0, "charge": 0.44, "angle_from_the_leaving_atom": 111}, {"atoms": "Ge2–H7", "group": "H", "length_ang": 1.545, "bond_order": 0.97, "charge": -0.07, "angle_from_the_leaving_atom": 109}, {"atoms": "Ge2–H8", "group": "H", "length_ang": 1.545, "bond_order": 0.97, "charge": -0.07, "angle_from_the_leaving_atom": 109}], "highest_filled_eV": -9.633, "lowest_empty_eV": 1.108}, "etchant_with_its_waters": {"molecules": "HOCl + 3 H₂O", "highest_filled_eV": -10.397}}, "mechanism": "oxidation in one step", "lowest_path_found": [{"point": "the reactants' complex", "molecules": "GeSi₂H₈ + HOCl + 3 H₂O", "free_energy_at_25_C_kJ_per_mol": {"ωB97M-V": 29.3, "PBE0-D3(BJ)": 30.1, "r²SCAN-D4": 29.8, "LC-ωPBE-D3(BJ)": 28.9, "ωB97M-V in C-PCM": 36.2}, "energy_without_thermal_terms_by_ωB97M-V_kJ_per_mol": -21.0, "centre": "Ge2", "centre's_charge": 0.04, "centre's_neighbours": [{"atoms": "Ge2–Si3", "group": "SiH₃, which leaves", "length_ang": 2.394, "bond_order": 1.0, "charge": 0.44}, {"atoms": "Ge2–Si1", "group": "SiH₃", "length_ang": 2.392, "bond_order": 1.0, "charge": 0.44, "angle_from_the_leaving_atom": 114}, {"atoms": "Ge2–H12", "group": "H", "length_ang": 1.547, "bond_order": 0.97, "charge": -0.07, "angle_from_the_leaving_atom": 109}, {"atoms": "Ge2–H13", "group": "H", "length_ang": 1.547, "bond_order": 0.97, "charge": -0.07, "angle_from_the_leaving_atom": 109}]}, {"point": "saddle 1", "what": "Between the two ends of its descents, Ge2–O4 forms, Si3–O4 forms, Ge2–Si3 breaks, O4–Cl5 breaks and H17 moves from O4 to O8.", "unstable_mode_per_cm": "341i", "that_mode_mostly_changes": ["O4–Cl5", "Ge2–O4", "Si3–O4"], "free_energy_at_25_C_kJ_per_mol": {"ωB97M-V": 103.0, "PBE0-D3(BJ)": 86.5, "r²SCAN-D4": 67.2, "LC-ωPBE-D3(BJ)": 118.5, "ωB97M-V in C-PCM": 118.7}, "energy_without_thermal_terms_by_ωB97M-V_kJ_per_mol": 48.3, "centre": "Ge2", "centre's_charge": 0.01, "centre's_neighbours": [{"atoms": "Ge2–Si3", "group": "SiH₃(O), which leaves", "length_ang": 2.487, "bond_order": 0.77, "charge": 0.63}, {"atoms": "Ge2–Si1", "group": "SiH₃", "length_ang": 2.395, "bond_order": 1.0, "charge": 0.41, "angle_from_the_leaving_atom": 107}, {"atoms": "Ge2–O4", "group": "O(Cl)(Si)", "length_ang": 2.736, "bond_order": 0.11, "charge": -0.68, "hydrogen_bonds_accepted": 1, "angle_from_the_leaving_atom": 41}, {"atoms": "Ge2–H12", "group": "H", "length_ang": 1.554, "bond_order": 0.96, "charge": -0.08, "angle_from_the_leaving_atom": 103}, {"atoms": "Ge2–H13", "group": "H", "length_ang": 1.55, "bond_order": 0.94, "charge": -0.1, "angle_from_the_leaving_atom": 124}], "other_changing_bonds": [{"atoms": "Si3–O4", "length_ang": 1.853, "bond_order": 0.4}, {"atoms": "O4–Cl5", "length_ang": 1.853, "bond_order": 0.85}, {"atoms": "O4–H17", "length_ang": 1.54, "bond_order": 0.18}, {"atoms": "O8–H17", "length_ang": 1.032, "bond_order": 0.65}]}, {"point": "the products' complex", "molecules": "GeSi₂H₈O + Cl⁻ + H₃O⁺ + 2 H₂O", "free_energy_at_25_C_kJ_per_mol": {"ωB97M-V": -334.7, "PBE0-D3(BJ)": -324.0, "r²SCAN-D4": -333.3, "LC-ωPBE-D3(BJ)": -331.9, "ωB97M-V in C-PCM": -324.8}, "energy_without_thermal_terms_by_ωB97M-V_kJ_per_mol": -394.1, "centre": "Ge2", "centre's_charge": 0.64, "centre's_neighbours": [{"atoms": "Ge2–Si3", "group": "SiH₃(O), which leaves", "length_ang": 3.186, "bond_order": 0, "charge": 1.02}, {"atoms": "Ge2–Si1", "group": "SiH₃", "length_ang": 2.391, "bond_order": 0.98, "charge": 0.44}, {"atoms": "Ge2–O4", "group": "O(Si)", "length_ang": 1.86, "bond_order": 0.65, "charge": -0.95, "hydrogen_bonds_accepted": 1}, {"atoms": "Ge2–H12", "group": "H", "length_ang": 1.54, "bond_order": 0.95, "charge": -0.07}, {"atoms": "Ge2–H13", "group": "H", "length_ang": 1.537, "bond_order": 0.95, "charge": -0.08}]}], "barrier": {"at_25_C_kJ_per_mol": {"ωB97M-V": 103.0, "PBE0-D3(BJ)": 86.5, "r²SCAN-D4": 67.2, "LC-ωPBE-D3(BJ)": 118.5, "ωB97M-V in C-PCM": 118.7}, "range_over_the_methods_kJ_per_mol": 51.5, "that_range_as_percent_of_ωB97M-V's_barrier": 50, "by_ωB97M-V_it_runs": "from the separate reactants to saddle 1", "its_parts_by_ωB97M-V_kJ_per_mol": {"energy_in_a_vacuum": 101.8, "the_continuum": -53.5, "zero_point_energy": 2.7, "thermal_enthalpy": 0.3, "minus_T_times_entropy": 51.7}, "the_same_rise_by_the_structures'_B3LYP-D4_kJ_per_mol": 91.3}, "rates": [{"celsius": 25, "barrier_by_ωB97M-V_kJ_per_mol": 103.0, "log10_of_the_rate_per_second_with_1_mol_per_L_of_etchant": {"ωB97M-V": -5.3, "PBE0-D3(BJ)": -2.4, "r²SCAN-D4": 1.0, "LC-ωPBE-D3(BJ)": -8.0, "ωB97M-V in C-PCM": -8.0}, "log10_of_the_dilute_rate_constant_from_the_separate_reactants_by_ωB97M-V_L_per_mol_s": -5.3}, {"celsius": 80, "barrier_by_ωB97M-V_kJ_per_mol": 113.0, "log10_of_the_rate_per_second_with_1_mol_per_L_of_etchant": {"ωB97M-V": -3.8, "PBE0-D3(BJ)": -1.4, "r²SCAN-D4": 1.5, "LC-ωPBE-D3(BJ)": -6.1, "ωB97M-V in C-PCM": -6.2}}], "net_reaction": {"about": "That bond's reaction with the neutral reagent, between separate molecules in the continuum with no explicit water, each at 1 mol/L but for water, which is pure. The path's own products may differ from these, as by taking up water. Against eight measured equilibria, ωB97M-V's net reactions are 28 kJ/mol (109%) too favourable for the four in which HF replaces a borate's OH, and 6 (47%) off on average for the rest.", "smiles": "OCl + [SiH3][GeH2][SiH3] >> Cl + [SiH3][O][GeH2][SiH3]", "free_energy_at_25_C_kJ_per_mol": {"ωB97M-V": -333.6, "PBE0-D3(BJ)": -313.6, "r²SCAN-D4": -326.1, "LC-ωPBE-D3(BJ)": -330.9, "CCSD(T)": -333.9, "ωB97M-V in C-PCM": -334.5}, "energy_without_thermal_terms_by_ωB97M-V_kJ_per_mol": -338.0}, "starts_in_the_search": 8715, "series": ["Ge–SiH₃, with H or SiH₃ on the centre, in which what changes is the number of SiH₃ groups on the centre", "Ge(SiH₃)–SiH₃, with H or OH on the centre, in which what changes is the number of OH groups on the centre", "Ge(SiH₃)–SiH₃, with H or F on the centre, in which what changes is the number of F groups on the centre", "MH₂ with two M′H₃ groups, one of which leaves, in which what changes is the elements M and M′", "GeH₂(SiH₃)–SiH₃ with each etchant"], "structures_ang": {"the separate cluster": ["Si -1.481 -1.152 -0.720", "Ge -0.502 0.791 0.270", "Si 1.864 0.550 0.514", "H -1.223 -2.344 0.131", "H -2.951 -0.991 -0.875", "H -0.888 -1.396 -2.061", "H -0.806 2.025 -0.609", "H -1.141 1.042 1.655", "H 2.465 1.764 1.126", "H 2.170 -0.618 1.382", "H 2.494 0.328 -0.813"], "the reactants' complex": ["Si 2.207 0.415 0.393", "Ge 0.803 2.133 1.287", "Si -0.915 1.335 2.750", "O -0.750 -1.337 0.525", "Cl -2.120 -2.141 1.143", "O -0.358 -0.706 -3.256", "O -1.634 0.409 -1.143", "O 0.384 -2.803 -1.620", "H 2.431 -0.656 1.398", "H 1.602 -0.184 -0.822", "H 3.529 0.985 0.020", "H 1.687 3.139 2.061", "H 0.153 2.914 0.120", "H -1.250 2.386 3.749", "H -0.464 0.126 3.485", "H -2.149 1.009 1.994", "H -1.127 -0.615 -0.099", "H -0.941 -1.035 -3.957", "H -0.058 -1.510 -2.766", "H -1.197 0.096 -1.979", "H -1.262 1.288 -0.966", "H 1.347 -2.874 -1.526", "H 0.082 -2.374 -0.791"], "saddle 1": ["Si -0.791 -1.285 1.984", "Ge 0.657 -1.744 0.132", "Si 2.417 0.014 0.114", "O 1.575 0.234 -1.522", "Cl 2.287 1.482 -2.691", "O -0.679 2.603 0.790", "O -2.659 -0.517 -1.316", "O -0.781 1.251 -1.406", "H -1.643 -0.098 1.712", "H 0.014 -1.000 3.201", "H -1.692 -2.431 2.290", "H 1.444 -3.039 0.475", "H -0.215 -2.101 -1.100", "H 2.777 -0.540 1.505", "H 2.163 1.420 0.556", "H 3.761 -0.172 -0.508", "H 0.140 0.790 -1.462", "H 0.237 2.507 1.102", "H -1.219 2.186 1.481", "H -3.239 -0.482 -2.093", "H -2.252 -1.400 -1.343", "H -0.788 1.779 -0.531", "H -1.515 0.542 -1.372"], "the products' complex": ["Si -1.682 1.774 0.208", "Ge 0.634 1.943 0.775", "Si 1.400 -0.255 2.952", "O 1.089 0.252 1.405", "Cl -1.846 -1.129 -3.621", "O 0.932 -1.416 -0.571", "O 0.867 0.012 -2.682", "O -1.465 -2.267 -0.776", "H -2.415 1.243 1.384", "H -1.843 0.858 -0.945", "H -2.201 3.121 -0.141", "H 0.964 2.883 1.949", "H 1.602 2.155 -0.401", "H 0.248 0.047 3.838", "H 2.606 0.426 3.486", "H 1.624 -1.717 2.892", "H 1.007 -0.801 0.233", "H 0.974 -0.815 -1.413", "H -0.023 -1.809 -0.583", "H 0.765 0.945 -2.433", "H -0.015 -0.261 -3.052", "H -1.542 -3.234 -0.807", "H -1.678 -1.956 -1.697"]}, "run_times": ["search by a learned potential (OrbMol-v2) plus a model of solvation, 4 runs (11 to 23 atoms): 19 to 1,288 s each on 16 vCPUs (AMD EPYC).", "convergence of saddles, with the descents to their ends, by B3LYP-D4 in C-PCM water, in PySCF (23 atoms): 633 s on 8 vCPUs (AMD EPYC).", "relaxation of the lowest candidates by B3LYP-D4 in C-PCM water, in PySCF, 2 runs (23 atoms): 292 to 394 s each on 8 vCPUs (AMD EPYC).", "vibrations by B3LYP-D4 in C-PCM water, in PySCF, 3 runs (23 atoms): 500 to 636 s each on 16 vCPUs (AMD EPYC, Intel Xeon).", "relaxation of the lowest candidates by B3LYP-D4 in C-PCM water, in PySCF, 5 runs (2 to 12 atoms): 16 to 159 s each on 4 vCPUs (AMD EPYC).", "vibrations by B3LYP-D4 in C-PCM water, in PySCF, 5 runs (2 to 12 atoms): 7 to 210 s each on 4 vCPUs (AMD EPYC).", "search by a learned potential (OrbMol-v2) plus a model of solvation, 2 runs (2 to 3 atoms): 9 to 51 s each on 4 vCPUs (AMD EPYC).", "def2-TZVPD single points in PySCF, in four functionals in SMD water, and in ωB97M-V also in C-PCM and a vacuum, 8 runs (2 to 23 atoms): 9 to 624 s each on 4 vCPUs (AMD EPYC, Intel Xeon)."]}